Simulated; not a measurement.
{"formula": "MgZr2Co3", "space_group": "P4/mmm", "property": "magnetocrystalline anisotropy and orbital moments", "method": {"name": "r²SCAN with spin–orbit coupling, in the projected form, by second variation, summed by tetrahedra", "program": "dft", "known_error": "On 20 ferromagnetic metals in our tests, given their measured structures and orders, it had the measured easy direction for 16 and the anisotropy constant within a factor of two for 10, but another order can reverse its sign. r²SCAN has no unique form for spins that can tilt. On 60 random magnets with small cells, in the DFT code but with smearing, older PAW data and coarser k-meshes, the spin–orbit part in its multicollinear form, which we trust less, differed from the projected form's by a median of 21%, and had the other sign for 6. In the projected form, second variation came within 10% of self-consistent runs for 56 of the 58 of those that had both."}, "notes": ["The anisotropy is for 0 K, and includes the dipolar energy. We haven't tested the orbital moments against measurements.", "The remaining notes are on the crystal's structure and ground state.", "r²SCAN puts the magnetic metals Cr, Fe and Co too low in energy beside many of their compounds, so one that has been made can seem unstable, most of all where that element is among its competing phases.", "r²SCAN can give a metal moments that are too large, or that the real one lacks, and can choose the wrong order."], "values": {"anisotropy_constant_MJ_per_m3": 0.041, "anisotropy_energy_meV_per_magnetic_atom": 0.0081, "easy_axis": "c", "direction_is_clear_of_the_k_point_error": true, "orbital_moments_μB": {"spins along c": {"Zr": -0.005, "Co1": 0.05, "Co2": 0.052}, "spins along a": {"Zr": -0.003, "Co1": 0.057, "Co2": 0.055}}}, "structure": {"cell": {"a": 3.187, "c": 9.389}, "sites": [["Mg", "1a", 0, 0, 0], ["Zr", "2g", 0, 0, 0.3251], ["Co", "1d", 0.5, 0.5, 0.5], ["Co", "2h", 0.5, 0.5, 0.1711]], "relaxed_in": "r²SCAN", "starting_structure": "a calculated one from the Alexandria database"}, "ground_state": {"method": "r²SCAN", "program": "dft", "energy_above_hull_meV_per_atom": 57, "magnetic_order": "antiferromagnetic"}, "notes_on_the_results": {"notes": ["In the calculated order, spins are opposed in all of the Co1–Co2 pairs at 3.09 Å and in none of the Co1–Co1 pairs at 3.19 Å. An element's sites are numbered as they come in the structure. The real crystal's pattern can be another.", "Spin–orbit coupling is added to the collinear state by second variation. In r²SCAN the spin moments within atomic spheres are Zr ±0.11, Co1 ±1.55, Co2 ±1.37 μB.", "The easy axis is c. Spins at right angles to it, along a, cost 0.0081 meV per magnetic atom more, so K = 0.041 MJ/m³, to within about 0.011 from the k-points and how they are summed.", "In meV per magnetic atom, the energy along a less that along c is made of +0.0257 from spin–orbit coupling in second variation with smearing, −0.0011 from removing the smearing and −0.0165 from the dipolar fields between the atoms (without a sample's shape). Half the change in each element's spin–orbit energy is Mg −0.0004, Zr +0.0563, Co −0.0301. That splits what two elements cause together equally between them, and would add up to the first part if second order were exact.", "Orbital moments are means over a site's atoms, projected on orthogonalised (Löwdin) atomic orbitals, in second variation, and positive where parallel to the atom's spin.", "The dipolar part is summed over the spin density of the run without spin–orbit coupling. It leaves out each atom's field on itself, taking an atom to be all the points that lie nearest to it. With touching spheres as the atoms, it would be −0.0146 meV per magnetic atom, in place of −0.0165.", "In its projected form, r²SCAN sees the spin density only along the direction that is being tested, so a tilt of the spins away from that direction has no exchange field.", "The finest k-mesh has 1,568 points. The directions' energies are summed on it by tetrahedra, which have no smearing but converge more slowly with the k-mesh. The density, the spin and orbital moments and the elements' shares have a Gaussian smearing of 0.1 eV. The PAW data and the cutoff, of 561 eV, are the defaults of the DFT code."]}, "run_times": {"this_property": ["r²SCAN single point (12 atoms, 196 k-points, spin-polarised): 36 s on 4 vCPUs (Intel Xeon).", "NumPy and SciPy, dipolar sum over the spin density: 6 s on 4 vCPUs (Intel Xeon).", "r²SCAN single point with force-theorem magnetic anisotropy, continued from the converged state, 2 runs (12 atoms, 196 k-points, spin-polarised): 2.5 min and 6.5 min (1,568-point k-mesh for the non-self-consistent bands) on 4 vCPUs (Intel Xeon).", "Together these used 39 vCPU-minutes."]}}